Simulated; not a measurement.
{"formula": "RbPSe2S", "space_group": "Immm", "property": "band gap", "method": {"name": "HSE06, without phonons or spin–orbit coupling, but for the values that name the coupling", "program": "dft", "known_error": "In our tests on 150 semiconductors to which it gave 1 to 4 eV, HSE06 missed the measured gap by 0.3 eV on average, and was up to about 1 eV too narrow in ionic ones."}, "notes": ["HSE06's band edges were sought on its k-mesh, at points where the ground state's bands lie at or near their edges, and where its own levels pointed to a narrower gap. So a place that symmetry doesn't fix is usually taken from those bands, and is only rough.", "Coordinates of k are in the reciprocal axes of the conventional cell."], "structure": {"cell": {"a": 7.191, "b": 8.583, "c": 9.417}, "sites": [["Rb", "4g", 0, 0.2641, 0], ["P", "4i", 0, 0, 0.3427], ["Se", "8m", 0.2539, 0, 0.2263], ["S", "4h", 0, 0.1819, 0.5]], "relaxed_in": "r²SCAN+rVV10", "starting_structure": "a calculated one, made by putting other elements into a structure from the Materials Project or the Crystallography Open Database and relaxing it with the learned potential PET-OMat"}, "values": {"band_gap_eV": 2.0, "gap_type": "indirect, but nearly direct", "valence_top_at": "near k = (0, 0, 0.33)", "conduction_bottom_at": "zone-boundary point k = (0, 0.5, 0.5)", "least_direct_gap_eV": 2.02, "least_direct_gap_at": "zone-boundary point k = (0, 0.5, 0.5)", "band_gap_with_spin_orbit_eV": 1.99}, "ground_state": {"method": "r²SCAN+rVV10", "program": "dft", "energy_above_hull_meV_per_atom": 13, "band_gap_eV": 1.35, "magnetic_order": "none"}, "notes_on_the_results": {"notes": ["The gap with spin–orbit coupling is HSE06's, less the 0.01 eV that the coupling takes from the gap in r²SCAN on this structure."]}, "run_times": {"this_property": ["HSE06 single point with band energies (10 atoms, 4×4×4 k-mesh, bands at 2 k-points): 15 s on 16 vCPUs (AMD EPYC).", "r²SCAN single point, 2 runs (10 atoms): 10 s (32 k-points) and 19 s (144 k-points) on 4 vCPUs (Intel Xeon).", "r²SCAN single point with band energies, 2 runs (10 atoms, 32 k-points): 14 s (bands at 18 k-points) and 18 s (bands at 54 k-points) on 4 vCPUs.", "r²SCAN+SOC single point with band energies (10 atoms, 32 k-points, with a search for the band edges over many further k-points): 15 s on 16 vCPUs (Intel Xeon).", "Together these used 12 vCPU-minutes.", "Of these, the runs added for a study of the band edges with spin–orbit coupling (methods run: r²SCAN, r²SCAN+SOC) used 8.1 vCPU-minutes.", "A calculation may also rest on runs that weren't added for it."]}}